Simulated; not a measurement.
{"formula": "Cs2CdBrCl3", "space_group": "Immm", "property": "spin–orbit splittings at the band edges", "method": {"name": "r²SCAN with spin–orbit coupling", "program": "dft", "known_error": "In our tests on 11 semiconductors with no atom heavier than tellurium, r²SCAN's split-off energies were typically 5% under the measured ones (in Carrier and Wei, arXiv:cond-mat/0403409), while its gaps are usually too narrow, and its spin splittings have had only one test against measurement (Sakano et al., arXiv:1205.3005)."}, "notes": ["The bands, and so the gap, were made self-consistent with spin–orbit coupling, with no atom moved.", "The crystal has an inversion, which with time reversal keeps every level twofold, so no band's spins are split.", "Coordinates of k are in the reciprocal axes of the conventional cell.", "The remaining notes are on the crystal's structure and ground state.", "The gap of a halide in r²SCAN+rVV10 is typically 25 to 35% too narrow, by our tests."], "structure": {"cell": {"a": 5.261, "b": 5.433, "c": 16.946}, "sites": [["Cs", "4i", 0, 0, 0.3556], ["Cd", "2a", 0, 0, 0], ["Br", "2d", 0.5, 0, 0.5], ["Cl", "2b", 0, 0.5, 0.5], ["Cl", "4i", 0, 0, 0.1542]], "relaxed_in": "r²SCAN+rVV10", "starting_structure": "a calculated one from the Alexandria database"}, "values": {"r²SCAN_gap_without_the_coupling_eV": 3.44, "r²SCAN_gap_with_the_coupling_eV": 3.41, "valence_top_at": "zone-boundary point k = (0.5, 0.5, 0)", "conduction_bottom_at": "Γ", "valence_spin_splitting_meV": 0, "valence_spin_splitting_coefficient_α_eV_Å": 0, "conduction_spin_splitting_meV": 0, "conduction_spin_splitting_coefficient_α_eV_Å": 0}, "ground_state": {"method": "r²SCAN+rVV10", "program": "dft", "energy_above_hull_meV_per_atom": 28, "magnetic_order": "none"}, "notes_on_the_results": {"notes": ["Without the coupling, neither edge is a threefold level that lies clear of the other bands, so no split-off energy is given."]}, "run_times": {"this_property": ["r²SCAN single point, 2 runs (7 atoms): 8 s (36 k-points) and 13 s (147 k-points) on 4 vCPUs (Intel Xeon).", "r²SCAN single point with band energies, 2 runs (7 atoms, 36 k-points): 8 s (bands at 9 k-points) and 15 s (bands at 63 k-points) on 4 vCPUs.", "r²SCAN+SOC single point with band energies (7 atoms, 36 k-points, with a search for the band edges over many further k-points): 9 s on 16 vCPUs (Intel Xeon).", "Together these used 5.3 vCPU-minutes."]}}